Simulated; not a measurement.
{"formula": "Cs2Cd(SeO3)2", "space_group": "R-3m", "property": "band gap", "method": {"name": "HSE06, without phonons or spin–orbit coupling, but for the values that name the coupling", "program": "dft"}, "notes": ["Coordinates of k are in the reciprocal axes of the conventional cell."], "structure": {"cell": {"a": 5.837, "c": 20.978}, "sites": [["Cs", "6c", 0, 0, 0.1993], ["Cd", "3a", 0, 0, 0], ["Se", "6c", 0, 0, 0.3694], ["O", "18h", 0.1527, 0.8473, 0.5962]], "relaxed_in": "r²SCAN", "starting_structure": "a measured one from the Crystallography Open Database"}, "values": {"band_gap_eV": 5.32, "gap_type": "indirect", "valence_top_at": "zone-boundary point k = (0, 0, 1.5)", "conduction_bottom_at": "Γ", "least_direct_gap_eV": 5.52, "least_direct_gap_at": "zone-boundary point k = (0, 0, 1.5)", "band_gap_with_spin_orbit_eV": 5.32}, "ground_state": {"method": "r²SCAN", "program": "dft", "energy_above_hull_meV_per_atom": 0, "band_gap_eV": 4.36, "magnetic_order": "none"}, "notes_on_the_results": {"notes": ["Spin–orbit coupling doesn't change the gap in r²SCAN on this structure, and so is taken not to change HSE06's."], "on_the_method": {"known_error": "In our tests on crystals other than halides to which it gave 4 to 6 eV, HSE06 missed 14 measured band gaps by 0.4 eV on average, nearly always too narrow, and 28 edges of absorption by as much, either way."}}, "run_times": {"this_property": ["HSE06 single point with band energies (11 atoms, 25 k-points, bands at 7 k-points): 13 s on 16 vCPUs (AMD EPYC).", "r²SCAN+SOC single point with band energies (11 atoms, 4×4×4 k-mesh, with a search for the band edges over many further k-points): 8 s on 16 vCPUs (AMD EPYC).", "Together these used 5.6 vCPU-minutes.", "Of these, the runs added for a study of the band edges with spin–orbit coupling (methods run: r²SCAN+SOC) used 2.1 vCPU-minutes.", "A calculation may also rest on runs that weren't added for it."]}}